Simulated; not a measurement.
{"formula": "Ca2P2S6", "space_group": "P2_1/c", "property": "band gap", "method": {"name": "HSE06, without phonons or spin–orbit coupling, but for the values that name the coupling", "program": "dft"}, "notes": ["HSE06's band edges were sought on its k-mesh, at points where the ground state's bands lie at or near their edges, and where its own levels pointed to a narrower gap. So a place that symmetry doesn't fix is usually taken from those bands, and is only rough.", "Coordinates of k are in the reciprocal axes of the conventional cell."], "structure": {"cell": {"a": 6.573, "b": 7.32, "c": 11.134, "beta": 124.06}, "sites": [["Ca", "4e", 0.213, 0.1192, 0.2523], ["P", "4e", 0.1354, 0.6086, 0.066], ["S", "4e", 0.0796, 0.1937, 0.9325], ["S", "4e", 0.2752, 0.6931, 0.9532], ["S", "4e", 0.3833, 0.0069, 0.7592]], "relaxed_in": "r²SCAN", "starting_structure": "a calculated one from the Materials Project"}, "values": {"band_gap_eV": 4.22, "gap_type": "indirect", "valence_top_at": "near k = (0.48, 0.29, −0.33)", "conduction_bottom_at": "zone-boundary point k = (0.5, 0, 0)", "least_direct_gap_eV": 4.26, "least_direct_gap_at": "zone-boundary point k = (0.5, 0, 0)", "band_gap_with_spin_orbit_eV": 4.22}, "ground_state": {"method": "r²SCAN", "program": "dft", "energy_above_hull_meV_per_atom": 0, "band_gap_eV": 3.52, "magnetic_order": "none"}, "notes_on_the_results": {"notes": ["Spin–orbit coupling doesn't change the gap in r²SCAN on this structure, and so is taken not to change HSE06's."], "on_the_method": {"known_error": "In our tests on crystals other than halides to which it gave 4 to 6 eV, HSE06 missed 14 measured band gaps by 0.4 eV on average, nearly always too narrow, and 28 edges of absorption by as much, either way."}}, "run_times": {"this_property": ["HSE06 single point with band energies (20 atoms, 12 k-points, bands at 3 k-points): 1.7 min on 16 vCPUs (AMD EPYC).", "r²SCAN+SOC single point with band energies (20 atoms, 24 k-points, with a search for the band edges): 15 min on 16 vCPUs (Intel Xeon).", "Together these used 4.5 vCPU-hours.", "Of these, the runs added for a study of the band edges with spin–orbit coupling used 4.1 vCPU-hours."]}}